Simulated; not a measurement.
{"formula": "Hg2V3Cl8", "space_group": "C2/m", "property": "band gap", "method": {"name": "HSE06, without phonons or spin–orbit coupling", "program": "dft", "known_error": "In our tests HSE06 and r²SCAN disagreed on which magnets are half-metals, as on Co₂MnSi and Co₂FeSi, and we have no test of one spin's gap against measurement."}, "notes": ["HSE06 exaggerates a metal's splitting of the spins, and can make a half-metal of one that really has no such gap, or no moments.", "The calculation keeps the crystal's symmetry, so it could miss a gap that needs orbitals or charges to order, or atoms to pair.", "The remaining notes are on the crystal's structure and ground state.", "r²SCAN+U+rVV10 can choose the wrong magnetic order, or give one to a crystal that really has none."], "caution": "The crystal's structure or ground state is in some doubt; see the notes after the results.", "structure": {"cell": {"a": 18.929, "b": 6.773, "c": 6.184, "beta": 114.44}, "sites": [["Hg", "4i", 0.2479, 0, 0.9926], ["V", "2a", 0, 0, 0], ["V", "4h", 0, 0.2679, 0.5], ["Cl", "4i", 0.0796, 0, 0.4337], ["Cl", "4i", 0.4115, 0, 0.5371], ["Cl", "8j", 0.0763, 0.245, 0.9291]], "relaxed_in": "r²SCAN+U+rVV10 (U = 1 eV on V)", "starting_structure": "a calculated one from the Alexandria database"}, "values": {"band_gap_eV": 0.0, "gap_of_one_spin_eV": 1.79, "sizes_of_the_largest_moments_within_atomic_spheres_μB": {"V": 2.17}}, "ground_state": {"method": "r²SCAN+U+rVV10", "program": "dft", "energy_above_hull_meV_per_atom": 118, "band_gap_eV": 0.0, "band_gap_with_spin_orbit_eV": 0.0, "magnetic_order": "ferromagnetic", "kind_of_order_is_decided_in_this_method": false}, "notes_on_the_results": {"notes": ["It is a half-metal in HSE06: the minority spin has a gap of 1.79 eV, with the Fermi level about 0.1 eV above the gap's lower edge.", "In r²SCAN+U+rVV10 it isn't a half-metal.", "The remaining notes are on the crystal's structure and ground state.", "The crystal's relaxation moved far from the starting structure.", "The magnetic order is undecided, since the lowest states are too close to rank with confidence.", "The crystal comes out as a metal with its U, which suits insulators: a U favours moments, and an order of charges or orbitals that would open a gap can be missed."]}, "run_times": {"this_property": ["HSE06 single point with band energies (13 atoms, 48 k-points, bands at 7 k-points, spin-polarised): 82 s on 16 vCPUs (Intel Xeon).", "HSE06 single point with band energies (13 atoms, 48 k-points, bands at 7 k-points, spin-polarised): 60 s on 32 vCPUs (Intel Xeon).", "PBEsol+U single point, 2 runs (13 atoms, 9 k-points, spin-polarised): 9 to 10 s each on 4 vCPUs (Intel Xeon).", "PBEsol+U search for the lowest filling of the orbitals (13 atoms, 9 k-points, spin-polarised, light settings): 2.1 min on 4 vCPUs (Intel Xeon).", "Together these used 64 vCPU-minutes."]}}